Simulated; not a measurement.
{"formula": "K4Ce3PuS8", "space_group": "R-3m", "property": "Bader charges", "method": {"name": "r²SCAN+rVV10, with Bader's analysis of the density", "program": "our DFT code", "known_error": "In our tests on over 100 crystals, our DFT code's and VASP's mean charges of an element differed by 0.01 e in the median, and by about 0.3 e at most, in perchlorates, where our DFT code's match a calculation with all the electrons."}, "notes": ["A Bader charge is not an oxidation state: in a salt it's usually smaller, and in an alloy it also counts how the atoms share the space.", "Our own script averages the atoms' charges, and gives any maximum of the density on a bond between two like atoms of a non-metal or metalloid to those atoms.", "The values leave out spin–orbit coupling.", "The remaining notes are on the crystal's structure and ground state.", "r²SCAN leaves the 4f electron of trivalent Ce at the Fermi level, which can make an insulator a metal. A partly filled 4f shell has several states in r²SCAN, and a calculation can end in one that is up to 0.1 eV per atom above the lowest.", "A partly filled 5f shell has several states in r²SCAN, and a calculation can end in one that is up to 0.1 eV per atom above the lowest, with another gap and another ranking of the magnetic orders.", "r²SCAN puts the filled 5f levels of plutonium too high and the empty ones too low, so the real gap may be much wider than r²SCAN's.", "The ground state's two gaps alone don't show whether spin–orbit coupling has inverted the bands.", "r²SCAN+rVV10 can choose the wrong magnetic order, or give one to a crystal that really has none."], "caution": "The crystal's structure or ground state is in some doubt; see the notes after the results.", "structure": {"cell": {"a": 8.391, "c": 21.728}, "sites": [["K", "3a", 0, 0, 0], ["K", "9e", 0.5, 0, 0], ["Ce", "9d", 0.5, 0, 0.5], ["Pu", "3b", 0, 0, 0.5], ["S", "6c", 0, 0, 0.2371], ["S", "18h", 0.164, 0.836, 0.5694]], "relaxed_in": "r²SCAN+rVV10", "starting_structure": "a calculated one from the Alexandria database"}, "values": {"mean_charges_e": {"K": 0.81, "Ce": 1.88, "Pu": 1.84, "S": -1.34}, "mean_basin_volumes_Å3": {"K": 21.2, "Ce": 20.6, "Pu": 20.8, "S": 34.3}}, "ground_state": {"method": "r²SCAN+rVV10", "program": "our DFT code", "energy_above_hull_meV_per_atom": 0, "magnetic_order": "ferrimagnetic"}, "notes_on_the_results": {"notes": ["The remaining notes are on the crystal's structure and ground state.", "The ground state's moments on plutonium are the spins alone, without the orbital moments that spin–orbit coupling brings. The real moments on plutonium, and their order, may be quite different, or they may vanish.", "A distortion to a lower symmetry strains the crystal by up to 0.2%, which is averaged out in the structure that is given."]}, "run_times": {"this_property": ["Our DFT code, r²SCAN+rVV10 single point with Bader charges (16 atoms, 108 k-points, spin-polarised): 92 s on 16 vCPUs (AMD EPYC)."]}}